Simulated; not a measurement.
{"formula": "Cr2Rh9Zn", "space_group": "P4/mmm", "property": "Bader charges", "method": {"name": "r²SCAN, with Bader's analysis of the density", "program": "our DFT code", "known_error": "In our tests on over 100 crystals, our DFT code's and VASP's mean charges of an element differed by 0.01 e in the median, and by about 0.3 e at most, in perchlorates, where our DFT code's match a calculation with all the electrons."}, "notes": ["Sites are numbered by element in the order of the structure's list, and are given only where an element's atoms differ by 0.05 e or more.", "A Bader charge is not an oxidation state: in a salt it's usually smaller, and in an alloy it also counts how the atoms share the space.", "Our own script averages the atoms' charges, and gives any maximum of the density on a bond between two like atoms of a non-metal or metalloid to those atoms.", "Electrons between the atoms, as in an electride, count as an atom's unless the density has a maximum there.", "The remaining notes are on the crystal's structure and ground state.", "r²SCAN puts the magnetic metals Cr, Fe and Co too low in energy beside many of their compounds, so one that has been made can seem unstable, most of all where that element is among its competing phases.", "r²SCAN can give a metal moments that are too large, or that the real one lacks, and can choose the wrong order."], "values": {"mean_charges_e": {"Cr": 1.04, "Rh": -0.29, "Zn": 0.52}, "charges_of_unlike_sites_e": {"Rh1": -0.21, "Rh2": -0.33, "Rh3": -0.32, "Rh4": -0.27}, "mean_basin_volumes_Å3": {"Cr": 9.5, "Rh": 14.8, "Zn": 10.4}}, "structure": {"cell": {"a": 3.783, "c": 11.383}, "sites": [["Cr", "2g", 0, 0, 0.3305], ["Rh", "1c", 0.5, 0.5, 0], ["Rh", "2e", 0, 0.5, 0.5], ["Rh", "2h", 0.5, 0.5, 0.3352], ["Rh", "4i", 0, 0.5, 0.1698], ["Zn", "1a", 0, 0, 0]], "relaxed_in": "r²SCAN", "starting_structure": "a calculated one from the Alexandria database"}, "ground_state": {"method": "r²SCAN", "program": "our DFT code", "energy_above_hull_meV_per_atom": 23, "magnetic_order": "antiferromagnetic"}, "run_times": {"this_property": ["Our DFT code, r²SCAN single point with Bader charges (24 atoms, 294 k-points, spin-polarised): 31 s on 16 vCPUs (AMD EPYC)."]}}